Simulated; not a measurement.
{"material": "amorphous Ga₂O₃", "defect": "Ca in place of Ga", "method": "These results are calculated by density functional theory, in the hybrid HSE06 unless a key names another functional. The film is modelled by 6 periodic cells, with no surface, which were chosen from 8 for a low energy and a wide gap. First the learned potential PET-MAD-S 1.6 quenched them from the melt at about 50 K/ps, with springs to keep hot anions from pairing. r²SCAN then aged each by keeping whichever of over 100 local disturbances lowered it, and r²SCAN+rVV10 relaxed it to zero stress. Plain r²SCAN then relaxed its atoms once more. Each site is a random Ga atom of a cell. The film only relaxes about the defect, and isn't melted or annealed with it, so an impurity that was there during growth may be bonded otherwise. Our plane-wave PAW DFT code relaxed each charge at fixed volume and spin, first in r²SCAN (500 eV) from distorted starts and from the neighbouring charges' structures, and then in HSE06 (450 eV) from the best of those, at the k-point (¼, ¼, ¼), with Γ too for the band edges. Spin–orbit coupling and zero-point motion are left out. Charged cells have Kumagai and Oba's correction, and vertical levels that of Gake et al., both in our own code, with the film's dielectric constants from perturbation theory in r²SCAN, at Γ in one to three of its cells.", "known_error": "In our tests, mostly on vacancies, H and main-group guests in oxides and nitrides, a site's thermodynamic level in HSE06 moved by 0.05 eV in VASP at the same structures (root mean square), by 0.2 in a cell four times as large, and by 0.2 with 60% more starts, which moved a mean of six sites by 0.1. Most hardly moved, and a few by 1 eV or more. Those starts moved HSE06's vertical levels by 0.4 eV, and formation energies in both HSE06 and r²SCAN by 0.2, apart from two sites in Si₃N₄. Where we compared them, HSE06's gaps of such cells lay from about 1.5 eV under measured ones (SiO₂ and AlN) to about 1 over (Nb₂O₅), so whether a level near an edge is in a real film's gap isn't settled.", "check_against_measurements": "In HSE06, eleven vertical levels in amorphous oxides were 0.9 eV from measured absorption, photoemission and detrapping energies (root mean square), which misses our bar of 0.6, though an absorption also has the attraction that these leave out. The error in a change was 1.2 eV, against 2.1 for predicting none. HSE06's thermodynamic levels in two silicate glasses failed against redox potentials in melts: under 80% of pairs were in order, and changes were worse than predicting none. A melt compensates each charge and these cells don't, and the errors follow the defect's charge, by about 1 eV for each unit.", "definitions": "A level is the Fermi level at which two relaxed charges are equal in energy, whatever barrier lies between them. A vertical level keeps the atoms of its first charge, and has no attraction between electron and hole. Each method's edges are its own highest filled and lowest empty levels of the same cell with nothing added. They can be tail states, and they and the film's own traps can lie on the miscoordinated atoms that a fast quench leaves. U is the level at which a charge gains an electron less that at which it loses one. It is given only at sites where every carrier is on or beside the defect, and the spin on the Ca changes in both steps with no bond between anions made or broken, so its mean needn't be the difference of the mean levels. A carrier counts as spread if under about half of it lies in a sphere of 15 atoms' volume. So small a cell can't hold a shallow, hydrogen-like state. A state with no unpaired electron is spin-restricted. Each method has its own state of each charge, which is the lowest that it found, except that one with a spread carrier has to be 0.7 eV lower to count, and one with a carrier trapped elsewhere 0.5 eV. Charges that weren't tried can be lower, as the film itself can trap further carriers. A bond is any contact within 0.45 Å of the covalent radii's sum that no third atom bridges at over 80°. Formation energies have the Fermi level at the method's own valence edge, and exchange atoms with fcc Ca and α-Ga. They leave out what the glass itself gained, where undoing the defect shows a gain. If the Ca held all the change, its formal valence would be the charge plus 3. An atom's spin or share is that in its Voronoi cell.", "charges_tried": ["0", "−1"], "site": "1 of 6", "place_angstrom": [0.19, 2.93, 9.98], "bonds_of_the_Ga_that_was_there_in_r2scan": "O at 1.82, O at 1.86, O at 1.86, O at 2.00, O at 2.02 Å", "the_host_cells_atoms_by_number_of_bonds_in_r2scan": {"Ga": {"4": 16, "5": 20, "6": 6}, "O": {"2": 1, "3": 50, "4": 12}}, "structure_before_relaxing_made_from_the_r2scan_host": {"lattice_angstrom": [[11.111, 0.098, 0.059], [0.102, 10.433, 0.263], [0.052, 0.265, 10.515]], "positions_angstrom": {"Ga1": [1.2, 8.9, 10.68], "Ga2": [6.72, 6.31, 1.29], "Ga3": [4.69, 10.46, 4.02], "Ga4": [2.4, 1.36, 5.32], "Ga5": [0.75, 6.71, 3.29], "Ga6": [3.93, 7.1, 3.35], "Ga7": [7.64, 6.76, 4.57], "Ga8": [7.87, 10.58, 6.47], "Ga9": [4.87, 10.24, 7.3], "Ga10": [8.64, 5.41, 9.49], "Ga11": [9.61, 8.95, 4.11], "Ga12": [8.02, 1.93, 9.23], "Ga13": [0.39, 2.63, 6.72], "Ga14": [7.77, 4.08, 3.4], "Ga15": [0.97, 6.97, 7.98], "Ga16": [3.79, 9.96, 0.9], "Ga17": [10.51, 0.43, 1.22], "Ga18": [8.23, 3.24, 6.55], "Ga19": [3.12, 8.26, 6.11], "Ga20": [4.16, 3.68, 3.56], "Ga21": [2.59, 4.76, 1.36], "Ga22": [6.22, 7.37, 7.66], "Ga23": [4.3, 7.14, -0.04], "Ga24": [2.93, 4.66, 9.01], "Ga25": [0.08, 9.61, 6.34], "Ga26": [8.02, 1.29, 3.11], "Ga27": [6.53, 9.09, 2.54], "Ga28": [5.93, 2.19, 5.08], "Ga29": [11.17, 5.56, 0.23], "Ga30": [2.01, 1.66, 2.13], "Ga31": [10.14, 5.52, 5.84], "Ga32": [9.03, 7.78, 7.33], "Ga33": [10.0, 10.26, 9.36], "Ga34": [2.04, 0.91, 8.44], "Ga35": [4.84, 1.81, 9.4], "Ga36": [6.63, 9.51, 9.96], "Ga37": [2.34, 5.07, 5.67], "Ga38": [6.11, 4.3, 9.17], "Ga39": [1.76, 9.59, 3.54], "Ga40": [5.45, 4.99, 6.27], "Ga41": [9.3, 7.79, 1.32], "O42": [0.67, 5.65, 4.84], "O43": [8.42, 4.74, 5.06], "O44": [9.87, 1.63, 9.94], "O45": [1.35, 1.06, 3.73], "O46": [4.57, 8.45, 7.22], "O47": [9.44, 6.3, 0.33], "O48": [6.98, 5.29, 10.53], "O49": [6.32, 3.35, 6.48], "O50": [10.19, 9.11, 7.94], "O51": [9.38, 10.47, 2.79], "O52": [3.31, 0.21, 2.27], "O53": [7.96, 6.62, 8.27], "O54": [5.05, 6.97, 1.65], "O55": [0.92, 10.22, 9.39], "O56": [5.86, 0.36, 5.68], "O57": [6.41, 2.52, 10.02], "O58": [6.35, 0.44, 2.95], "O59": [6.27, 6.57, 5.77], "O60": [1.62, 4.32, 10.32], "O61": [8.36, 1.51, 7.41], "O62": [7.78, 8.47, 3.81], "O63": [10.22, 7.58, 2.89], "O64": [8.16, 10.44, 9.82], "O65": [10.25, 4.5, 9.85], "O66": [0.38, 8.89, 4.62], "O67": [3.64, 5.74, 10.38], "O68": [8.52, 2.85, 2.34], "O69": [0.92, 5.52, 1.83], "O70": [4.03, 4.3, 5.38], "O71": [4.33, 3.49, 8.84], "O72": [3.28, 6.74, 5.17], "O73": [3.1, 8.75, 10.64], "O74": [2.18, 5.53, 7.55], "O75": [7.44, 8.9, 7.27], "O76": [5.54, 0.32, 8.58], "O77": [3.28, 0.93, 7.07], "O78": [2.23, 7.81, 2.95], "O79": [1.09, 9.78, 1.73], "O80": [7.93, 3.86, 8.5], "O81": [5.6, 9.77, 0.94], "O82": [10.49, 6.39, 7.51], "O83": [9.42, 10.05, 5.62], "O84": [0.97, 7.19, 9.83], "O85": [3.13, 3.08, 2.04], "O86": [3.21, 1.14, 9.99], "O87": [0.48, 1.89, 1.13], "O88": [9.24, 7.21, 5.5], "O89": [3.11, 9.82, 5.07], "O90": [5.81, 7.92, 9.49], "O91": [5.99, 3.47, 3.66], "O92": [4.11, 1.82, 4.41], "O93": [7.49, 8.07, 1.14], "O94": [7.46, 5.83, 2.9], "O95": [3.5, 5.32, 2.93], "O96": [1.15, 2.55, 8.43], "O97": [0.75, 0.82, 6.42], "O98": [10.28, 9.09, 0.47], "O99": [5.37, 5.64, 8.01], "O100": [1.76, 3.19, 5.65], "O101": [7.83, 1.84, 4.92], "O102": [1.56, 8.43, 7.06], "O103": [5.03, 8.63, 3.61], "O104": [10.06, 3.75, 6.6], "Ca105": [0.19, 2.93, 9.98]}}, "gap_in_hse06_ev": 3.86, "gap_in_r2scan_ev": 2.68, "levels": [{"charges": "0/−1", "above_valence_edge_in_hse06_ev": 1.29, "below_conduction_edge_in_hse06_ev": 2.57, "above_valence_edge_in_r2scan_ev": 0.59, "notes_on_hse06": ["Here a carrier lies mainly on the film's atoms beyond the defect's first neighbours at charge 0, in a trap that the film has anyway or that the defect made."]}], "states_in_hse06": [{"charge": "0", "unpaired_electrons": 1, "carriers": "some trapped elsewhere in the film", "lowest_of_the_charges_tried_at_fermi_levels": "below 1.29 eV", "formation_energy_in_r2scan_ev": 0.54, "bonds_of_the_added_Ca": "O at 2.19, O at 2.21, O at 2.21, O at 2.23, O at 2.24 Å", "atoms_with_most_spin": [{"atom": "O82", "spin": 0.53, "from_the_added_atom_angstrom": 4.1, "bonds": "Ga at 1.84, Ga at 1.97, Ga at 2.23 Å"}, {"atom": "O65", "spin": 0.41, "from_the_added_atom_angstrom": 2.2, "bonds": "Ga at 1.89, Ga at 1.96, Ca at 2.24 Å"}], "other_minima": [{"uncorrected_energy_over_this_in_hse06_ev": 0.17, "unpaired_electrons": 1}, {"uncorrected_energy_over_this_in_hse06_ev": 0.41, "unpaired_electrons": 1}], "unpaired_electrons_tried_in_either_method": [1], "starts": {"HSE06": 4, "r²SCAN": 9}, "largest_force_ev_per_angstrom": 0.029, "relaxed_positions_of_atoms_that_moved_over_0.15_angstrom": {"Ga2": [6.56, 6.31, 1.26], "Ga12": [7.9, 1.67, 9.36], "Ga17": [10.48, 0.55, 1.35], "Ga18": [8.27, 3.19, 6.79], "Ga23": [4.14, 7.1, -0.1], "Ga24": [2.77, 4.48, 8.98], "Ga29": [11.27, 5.68, 0.16], "Ga32": [8.96, 7.91, 7.29], "Ga33": [9.95, 10.1, 9.48], "Ga36": [6.52, 9.4, 10.01], "Ga41": [9.26, 7.6, 1.41], "O43": [8.55, 4.91, 4.82], "O44": [9.63, 1.38, 10.17], "O47": [9.45, 5.97, 0.61], "O53": [7.99, 6.79, 8.36], "O54": [4.92, 7.01, 1.59], "O55": [0.83, 10.35, 9.46], "O64": [8.08, 10.21, 9.73], "O65": [10.43, 5.12, 9.15], "O69": [1.0, 5.67, 1.79], "O87": [0.39, 1.97, 1.33], "O94": [7.26, 5.83, 2.87], "O96": [1.4, 2.74, 8.28], "O98": [10.26, 8.79, 0.44], "O100": [1.79, 3.22, 5.51], "Ca105": [-0.11, 3.0, 9.88]}}, {"charge": "−1", "unpaired_electrons": 0, "lowest_of_the_charges_tried_at_fermi_levels": "above 1.29 eV", "formation_energy_in_r2scan_ev": 1.14, "correction_included_in_hse06_ev": 0.11, "bonds_of_the_added_Ca": "O at 2.10, O at 2.16, O at 2.19, O at 2.21, O at 2.21 Å", "unpaired_electrons_tried_in_either_method": [0], "starts": {"HSE06": 1, "r²SCAN": 8}, "largest_force_ev_per_angstrom": 0.034, "relaxed_positions_of_atoms_that_moved_over_0.15_angstrom": {"Ga13": [0.53, 2.73, 6.67], "Ga24": [2.79, 4.48, 8.97], "O44": [9.63, 1.45, 10.1], "O47": [9.37, 6.19, 0.58], "O55": [0.87, 10.39, 9.47], "O64": [8.05, 10.3, 9.69], "O65": [10.31, 4.83, 9.53], "O82": [10.53, 6.53, 7.35], "O87": [0.39, 1.87, 1.37], "O96": [1.56, 2.75, 8.23], "O100": [1.79, 3.21, 5.46]}}]}